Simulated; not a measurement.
{"formula": "C8H4Br3N", "space_group": "P2_1/c", "property": "effective masses", "method": {"name": "r²SCAN+rVV10 without spin–orbit coupling or phonons, as the bare bands' conductivity masses, averaged over each edge's carriers at 300 K", "program": "The DFT code and BoltzTraP2 26.3.1"}, "notes": ["A carrier's mass is the harmonic mean over directions.", "The distance to the next band is the least at one k-point, among the states within 0.1 eV of the edge.", "Values are capped at 50 mₑ. A heavier mass is only rough, and the interpolation's noise can make it far too light.", "Coordinates of k are in the reciprocal axes of the conventional cell.", "The remaining notes are on the crystal's structure and ground state.", "In a crystal of molecules, the gap in r²SCAN+rVV10 was typically 35 to 45% narrower than by G₀W₀ in our tests."], "caution": "Some of these results are doubtful; see the notes after them.", "values": {"electron_mass_mₑ": 5.4, "electron_masses_by_direction_mₑ": {"along b": 1.8, "at 11° from the normal to the ab plane": "over 50", "at 11° from a": "over 50"}, "electron_density_of_states_mass_mₑ": 10, "effective_density_of_conduction_states_at_300_K_per_cm3": 8e+20, "conduction_bottom_at": "zone-boundary point k = (0, 0.5, 0)", "distance_to_the_next_conduction_band_eV": 0.0, "hole_mass_mₑ": 11, "hole_masses_by_direction_mₑ": {"along c": 5.0, "along b": 19, "normal to the bc plane": "over 50"}, "hole_density_of_states_mass_mₑ": 12, "effective_density_of_valence_states_at_300_K_per_cm3": 1e+21, "valence_top_at": "Γ", "distance_to_the_next_valence_band_eV": 0.0}, "structure": {"cell": {"a": 8.843, "b": 6.018, "c": 16.767, "beta": 91.55}, "sites": [["C", "4e", 0.0417, 0.2277, 0.3112], ["C", "4e", 0.0535, 0.6719, 0.9024], ["C", "4e", 0.0791, 0.0468, 0.6025], ["C", "4e", 0.0834, 0.6527, 0.1479], ["C", "4e", 0.1719, 0.0999, 0.3167], ["C", "4e", 0.1781, 0.5965, 0.8622], ["C", "4e", 0.2246, 0.0679, 0.5694], ["C", "4e", 0.3105, 0.6101, 0.0939], ["H", "4e", 0.0391, 0.12, 0.7768], ["H", "4e", 0.0604, 0.6778, 0.4379], ["H", "4e", 0.2613, 0.6139, 0.6669], ["H", "4e", 0.426, 0.6518, 0.0814], ["N", "4e", 0.2249, 0.7422, 0.1418], ["Br", "4e", 0.2861, 0.1938, 0.0061], ["Br", "4e", 0.3431, 0.1997, 0.2608], ["Br", "4e", 0.361, 0.7572, 0.8754]], "relaxed_in": "r²SCAN+rVV10", "starting_structure": "a measured one from the Crystallography Open Database"}, "ground_state": {"method": "r²SCAN+rVV10", "program": "dft", "energy_above_hull_meV_per_atom": 298, "magnetic_order": "none"}, "notes_on_the_results": {"notes": ["Electrons, whose edge lies at the zone-boundary point k = (0, 0.5, 0): 1.83 mₑ along b, 350 at 11° from the normal to the ab plane and 650 at 11° from a, with a harmonic mean of 5.44. Their density-of-states mass, with all bands and valleys, is 10.0 mₑ. Two bands meet at the edge, to within 5 meV.", "Holes, whose edge lies at Γ: 4.98 mₑ along c, 19.0 along b and 110 normal to the bc plane, with a harmonic mean of 11.4. Their density-of-states mass, with all bands and valleys, is 11.7 mₑ. At the edge's own wavevector, the next band lies 0.14 eV lower. Among the states within 0.1 eV of the edge, that vertical distance falls to zero.", "HSE06 puts the valence top at zone-boundary point k = (0.5, 0, 0), so the holes' masses may differ from these."], "on_the_method": {"known_error": "We have no test on crystals of molecules or on bands as narrow as its electrons' and holes', whose masses depend strongly on the functional, and whose real carriers often hop as small polarons."}}, "run_times": {"this_property": ["r²SCAN+rVV10 single point with band energies, 7 runs (64 atoms, 12 k-points): from 7 s (bands at 2 k-points) to 89 s (bands at 320 k-points) on 16 vCPUs (AMD EPYC), summing to 4.7 min.", "BoltzTraP2, band interpolation and Boltzmann transport (64 atoms, 10 bands, 436 irreducible k-points): 8 s on 4 vCPUs (AMD EPYC).", "Together these used 76 vCPU-minutes."]}}